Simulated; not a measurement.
{"material": "amorphous Al₂Zr₂O₇ on Si", "family": "amorphous insulators on silicon, germanium and other cubic channels", "design": {"channel": "Si", "host": "Al", "guest": "Zr", "share": 0.5, "nitrogen": 0}, "what": "one cell of amorphous Al₂Zr₂O₇", "formula": "Al20Zr20O70", "method": "Quenched from the melt with the learned potential PET-MAD, which also gave the vibrations, and relaxed with its cell in r²SCAN (our DFT code). The gap with vibrations is from one snapshot, so its difference from the gap at rest is noisy. A gap is at Γ. It passes over one filled level for every 20 anions, and up to as many empty ones that are spread over fewer than ten atoms. The optical permittivity is from r²SCAN in VASP.", "check_against_measurements": {"summary": "This method failed its check, against internal photoemission from one group on 12 channels and photoemission from seven groups on silicon. Between channels, a change in the insulator's conduction edge over the channel's valence edge was 0.68 eV off (root mean square), where 0.5 was allowed and predicting no change gives 0.70. A change of insulator was 0.69 eV off for electrons, against 0.64, and 0.87 for holes, against 0.92. Without silica, both were about twice as far off as predicting no change. Against internal photoemission, the conduction edges of insulators other than silica lay 0.5 eV too low on silicon, on average, and 0.5 eV too high on germanium. Barriers for holes were 0.7 eV too high on average, and Al₂O₃'s and HfO₂'s on silicon 0.9 to 2.3 eV too high. Nine of the alloy channels weren't compared, SiGe among them. The channel's gap, which the barrier for electrons subtracts, is unchecked, as are the density, the permittivity and the bonds.", "properties": {}}, "caveats": ["By our own rule, a cell is partly crystallised if its cations' strongest Bragg peak is over half a perfect crystal's. Glassy ones have 0.15 to 0.4 of it, and some lie between.", "The hybrid's gaps of these glasses can miss those of real films by about 2 eV either way. Silica's is 9.9 eV against a measured 8.9 (Afanas'ev and Stesmans, 2000)."], "quench_ps": 13.8, "partly_crystallised": false, "density_g_cm3": 4.163, "optical_permittivity_zz": 3.612, "gap_ev": {"r2scan": 4.289, "hse06": 5.397, "dielectric_dependent_pbe0": 6.432, "dielectric_dependent_pbe0_with_vibrations": 6.306}, "cations": {"Al": {"anions_around": 4.35, "median_bond_angstrom": 1.788}, "Zr": {"anions_around": 6.25, "median_bond_angstrom": 2.123}}, "largest_force_left_ev_angstrom": 0.035, "structure_from_learned_potential": {"lattice_angstrom": [[11.213, 0.0, 0.0], [0.0, 11.213, 0.0], [0.0, 0.0, 11.213]], "sites_fractional": [["O", 0.8778, 0.0915, 0.8315], ["Zr", 0.0266, 0.0406, 0.7523], ["O", 0.7845, 0.2361, 0.6515], ["O", 0.5164, 0.6219, 0.8294], ["O", 0.3566, 0.3633, 0.0039], ["Zr", 0.2522, 0.2144, 0.946], ["Zr", 0.8086, 0.0256, 0.9975], ["Zr", 0.1825, 0.2918, 0.2304], ["Zr", 0.7287, 0.2228, 0.8206], ["O", 0.1342, 0.1775, 0.6408], ["Al", 0.4972, 0.159, 0.722], ["O", 0.0881, 0.7477, 0.4835], ["O", 0.8674, 0.6882, 0.1335], ["O", 0.2408, 0.704, 0.1647], ["O", 0.6542, 0.6209, 0.2502], ["O", 0.2867, 0.8549, 0.4939], ["Al", 0.8474, 0.1401, 0.5421], ["O", 0.7917, 0.3898, 0.2285], ["O", 0.0018, 0.3123, 0.2526], ["O", 0.3087, 0.6843, 0.9248], ["Al", 0.7722, 0.7576, 0.0146], ["Al", 0.3912, 0.731, 0.7962], ["Al", 0.4836, 0.2394, 0.2833], ["O", 0.4292, 0.7235, 0.3052], ["O", 0.4666, 0.5851, 0.1064], ["O", 0.2942, 0.6003, 0.4968], ["O", 0.9536, 0.0383, 0.5914], ["Al", 0.5773, 0.0706, 0.4937], ["O", 0.1491, 0.0661, 0.9025], ["O", 0.5834, 0.9102, 0.4469], ["Zr", 0.3033, 0.4334, 0.4365], ["Al", 0.9599, 0.8162, 0.1399], ["O", 0.1425, 0.3495, 0.4223], ["O", 0.4842, 0.8624, 0.1574], ["O", 0.1257, 0.0984, 0.3954], ["Zr", 0.7052, 0.0057, 0.2663], ["O", 0.7702, 0.8298, 0.3436], ["Al", 0.7793, 0.489, 0.9326], ["O", 0.6205, 0.6893, 0.4913], ["O", 0.502, 0.0178, 0.6298], ["Al", 0.9582, 0.6613, 0.4895], ["O", 0.9384, 0.2556, 0.4815], ["O", 0.3489, 0.1768, 0.77], ["O", 0.5402, 0.3737, 0.3593], ["Zr", 0.1416, 0.9245, 0.3909], ["Al", 0.3321, 0.8267, 0.1887], ["Al", 0.0898, 0.2122, 0.4939], ["Al", 0.2223, 0.7238, 0.5638], ["O", 0.7456, 0.4049, 0.8073], ["O", 0.6216, 0.7328, 0.0441], ["O", 0.6376, 0.0164, 0.081], ["Zr", 0.598, 0.6145, 0.6576], ["O", 0.4214, 0.1336, 0.9948], ["Al", 0.6036, 0.3545, 0.5059], ["Zr", 0.9096, 0.411, 0.3794], ["O", 0.9673, 0.5083, 0.5357], ["O", 0.8997, 0.4163, 0.9983], ["O", 0.2434, 0.4585, 0.2291], ["O", 0.6884, 0.8331, 0.6732], ["O", 0.0547, 0.8329, 0.0156], ["O", 0.7551, 0.3971, 0.4772], ["O", 0.8975, 0.6043, 0.3535], ["O", 0.9712, 0.0887, 0.0648], ["Zr", 0.2806, 0.5625, 0.0792], ["Al", 0.7203, 0.8177, 0.5031], ["O", 0.5424, 0.2907, 0.1437], ["O", 0.1963, 0.3422, 0.8212], ["O", 0.9747, 0.3656, 0.7519], ["O", 0.8072, 0.1292, 0.2186], ["O", 0.5528, 0.2706, 0.8445], ["Zr", 0.631, 0.4437, 0.2032], ["O", 0.3187, 0.3513, 0.5834], ["Al", 0.7937, 0.6887, 0.2755], ["Zr", 0.1284, 0.7279, 0.8744], ["O", 0.7764, 0.5924, 0.6788], ["O", 0.0158, 0.8609, 0.7719], ["Zr", 0.9096, 0.2596, 0.1069], ["O", 0.5555, 0.2172, 0.5703], ["O", 0.0985, 0.3103, 0.0339], ["O", 0.8197, 0.8934, 0.1221], ["O", 0.8649, 0.7658, 0.5602], ["Zr", 0.8588, 0.7507, 0.7533], ["O", 0.2368, 0.739, 0.7212], ["O", 0.1252, 0.5706, 0.9821], ["Al", 0.5585, 0.6039, 0.9761], ["O", 0.0368, 0.8982, 0.2438], ["Zr", 0.4573, 0.7851, 0.4675], ["O", 0.3018, 0.9145, 0.0421], ["O", 0.7371, 0.0664, 0.4628], ["O", 0.7674, 0.2118, 0.9963], ["O", 0.7985, 0.8642, 0.8976], ["O", 0.6478, 0.4783, 0.0189], ["Zr", 0.4788, 0.9645, 0.0033], ["Al", 0.49, 0.2791, 0.9922], ["Zr", 0.8472, 0.4225, 0.6504], ["Al", 0.2503, 0.2689, 0.6928], ["O", 0.0009, 0.6276, 0.7975], ["Al", 0.578, 0.927, 0.7349], ["O", 0.2211, 0.1484, 0.1251], ["O", 0.5498, 0.4623, 0.6003], ["O", 0.4748, 0.8688, 0.8434], ["O", 0.7875, 0.642, 0.9049], ["O", 0.3372, 0.2641, 0.3232], ["Zr", 0.1437, 0.9904, 0.0893], ["Al", 0.5367, 0.7119, 0.1856], ["O", 0.2573, 0.9401, 0.2628], ["O", 0.551, 0.1097, 0.3344], ["Zr", 0.0539, 0.4301, 0.8948], ["O", 0.6205, 0.0619, 0.8119], ["O", 0.4541, 0.737, 0.6458]]}, "structure_after_r2scan": {"lattice_angstrom": [[11.5, 0.07, 0.114], [0.07, 10.867, 0.069], [0.114, 0.069, 11.122]], "sites_fractional": [["O", 0.8759, 0.0886, 0.8228], ["Zr", 0.0343, 0.0434, 0.7584], ["O", 0.7761, 0.2303, 0.6464], ["O", 0.5219, 0.625, 0.8308], ["O", 0.3484, 0.37, 0.0011], ["Zr", 0.2425, 0.2201, 0.9424], ["Zr", 0.8212, 0.0297, 0.0021], ["Zr", 0.1884, 0.2554, 0.2697], ["Zr", 0.7253, 0.2197, 0.8202], ["O", 0.1455, 0.1686, 0.6466], ["Al", 0.4961, 0.1916, 0.7334], ["O", 0.0885, 0.7457, 0.4886], ["O", 0.8596, 0.6805, 0.1347], ["O", 0.2424, 0.6916, 0.1744], ["O", 0.6498, 0.6246, 0.2594], ["O", 0.2801, 0.8583, 0.4934], ["Al", 0.8458, 0.1285, 0.5463], ["O", 0.7955, 0.3924, 0.218], ["O", 0.0114, 0.3207, 0.2469], ["O", 0.3113, 0.6752, 0.9265], ["Al", 0.769, 0.7571, 0.0172], ["Al", 0.3904, 0.7265, 0.7949], ["Al", 0.4889, 0.2468, 0.2914], ["O", 0.4271, 0.7317, 0.3177], ["O", 0.4658, 0.5837, 0.1126], ["O", 0.2766, 0.5882, 0.5054], ["O", 0.9765, 0.0514, 0.5788], ["Al", 0.582, 0.0728, 0.4876], ["O", 0.1524, 0.0611, 0.8972], ["O", 0.5541, 0.9505, 0.3758], ["Zr", 0.3061, 0.4307, 0.4367], ["Al", 0.9553, 0.8078, 0.1429], ["O", 0.1522, 0.3307, 0.4455], ["O", 0.472, 0.8604, 0.1523], ["O", 0.1201, 0.1039, 0.385], ["Zr", 0.6966, 0.0048, 0.25], ["O", 0.7686, 0.8415, 0.3444], ["Al", 0.7766, 0.487, 0.9316], ["O", 0.6264, 0.7346, 0.4979], ["O", 0.5075, 0.9739, 0.5938], ["Al", 0.958, 0.6627, 0.4907], ["O", 0.9292, 0.2531, 0.4774], ["O", 0.3507, 0.1784, 0.7727], ["O", 0.5193, 0.3932, 0.3648], ["Zr", 0.1341, 0.9183, 0.3934], ["Al", 0.3291, 0.8175, 0.1989], ["Al", 0.0735, 0.1945, 0.5096], ["Al", 0.2227, 0.7235, 0.5672], ["O", 0.7454, 0.4029, 0.8053], ["O", 0.6207, 0.736, 0.0484], ["O", 0.6342, 0.0159, 0.074], ["Zr", 0.6078, 0.6316, 0.6586], ["O", 0.4128, 0.1361, 0.0015], ["Al", 0.5993, 0.3555, 0.502], ["Zr", 0.904, 0.4111, 0.3694], ["O", 0.9627, 0.5027, 0.5286], ["O", 0.9015, 0.4262, 0.9919], ["O", 0.2537, 0.4307, 0.2412], ["O", 0.6939, 0.8321, 0.6918], ["O", 0.0529, 0.8242, 0.0195], ["O", 0.7477, 0.3941, 0.4615], ["O", 0.8923, 0.613, 0.3558], ["O", 0.9772, 0.0806, 0.0603], ["Zr", 0.2804, 0.5453, 0.0849], ["Al", 0.7426, 0.8459, 0.5112], ["O", 0.536, 0.2979, 0.1461], ["O", 0.1972, 0.351, 0.8075], ["O", 0.9667, 0.3562, 0.7393], ["O", 0.8107, 0.1258, 0.2056], ["O", 0.5513, 0.2847, 0.8555], ["Zr", 0.6348, 0.4447, 0.2063], ["O", 0.3452, 0.3437, 0.5826], ["Al", 0.7858, 0.6944, 0.2799], ["Zr", 0.1356, 0.7213, 0.8813], ["O", 0.7847, 0.5963, 0.6732], ["O", 0.0202, 0.8619, 0.7717], ["Zr", 0.9217, 0.2677, 0.1006], ["O", 0.5535, 0.2139, 0.5787], ["O", 0.0802, 0.2963, 1.0], ["O", 0.8165, 0.8897, 0.1252], ["O", 0.8751, 0.7794, 0.5641], ["Zr", 0.8642, 0.7531, 0.759], ["O", 0.239, 0.7395, 0.7249], ["O", 0.1322, 0.5589, 0.9847], ["Al", 0.556, 0.6071, 0.9802], ["O", 0.0317, 0.884, 0.2501], ["Zr", 0.4628, 0.8224, 0.4719], ["O", 0.297, 0.909, 0.0373], ["O", 0.7375, 0.0211, 0.5052], ["O", 0.7771, 0.2173, 0.9904], ["O", 0.8095, 0.8669, 0.903], ["O", 0.6497, 0.4813, 0.0229], ["Zr", 0.4717, 0.9631, 0.0008], ["Al", 0.4791, 0.2835, 0.9989], ["Zr", 0.84, 0.4179, 0.64], ["Al", 0.2567, 0.2691, 0.6843], ["O", 0.0075, 0.6226, 0.8016], ["Al", 0.5717, 0.9261, 0.7284], ["O", 0.2061, 0.1505, 0.1216], ["O", 0.5749, 0.4701, 0.605], ["O", 0.4693, 0.8705, 0.8396], ["O", 0.7851, 0.6437, 0.9016], ["O", 0.3485, 0.2241, 0.3341], ["Zr", 0.1437, 0.9805, 0.0895], ["Al", 0.5311, 0.7123, 0.1941], ["O", 0.2456, 0.9372, 0.2595], ["O", 0.6058, 0.164, 0.3498], ["Zr", 0.0476, 0.4342, 0.8746], ["O", 0.6005, 0.0731, 0.7892], ["O", 0.4502, 0.7327, 0.6421]]}, "run_times": ["r²SCAN and HSE06 on the channel's crystal in our DFT code (8 atoms): 26 s on 16 vCPUs (Intel Xeon).", "melt, quench and vibrations of the glass with PET-MAD, 6 runs (110 atoms): 1,083 to 4,447 s each on 4 vCPUs (AMD EPYC, Intel Xeon).", "r²SCAN relaxation of the glass in our DFT code, 6 runs (110 atoms): 102 to 348 s each on 16 vCPUs (AMD EPYC, Intel Xeon).", "levels of the glass in our DFT code, once with HSE06 and twice with dielectric-dependent PBE0, 6 runs (110 atoms): 188 to 1,112 s each on 16 vCPUs (AMD EPYC, Intel Xeon).", "melt and quench of the insulator on the channel with PET-MAD, 10 runs (225 atoms): 626 to 2,172 s each on 16 vCPUs (AMD EPYC, Intel Xeon).", "r²SCAN relaxation of the stack in our DFT code, 10 runs (225 atoms): 92 to 371 s each on 16 vCPUs (AMD EPYC, Intel Xeon)."]}